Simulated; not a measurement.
{"material": "Ta₂Se on AlSb(110)", "family": "metallic compounds on III–V and II–VI semiconductors", "design": {"semiconductor": "AlSb", "face": "(110)", "contact": "Ta2Se"}, "name": "Ta₂Se on AlSb(110)", "semiconductor": "AlSb", "semiconductor_face": "(110)", "contact": "Ta2Se", "contact_structure": "relaxed from COD 1540056", "contact_space_group": "P4/nmm", "spin": "none, so any magnetic order is left out", "terminating_element": null, "segregated_element": null, "method": "Periodic cells of alternating semiconductor and contact, each with two interfaces and its own orientation of the contact, which takes the strain. The learned potential PET-MAD chose each cell's endings and arrangement. Our DFT code then relaxed all but the semiconductor's middle in r²SCAN (PAW, 480 eV). A barrier joins r²SCAN's Fermi level to the bulk's HSE06 band edges through the electrostatic potential in that middle, with spin–orbit coupling in the valence edge. It and the interface energy are means of the cell's two interfaces. The interface energy is against the bulk semiconductor and the strained contact, whose strain energy is the learned potential's, at the chemical potentials given, which are in the middle of any range that is left free, and against the pure element for any added atoms. That with no reservoir has each cell at the potentials that favour it least, of those that the two crystals allow. A relaxation has settled once its forces are under 0.12 eV/Å and the next step promises under 0.03 eV, or once they are under 0.35 eV/Å and two steps have gained under 0.03 eV.", "check_against_measurements": {"summary": "This method failed its comparison with measurements on such contacts. Against 47 published barriers of cleanly laid contacts on III–V crystals, nearly all pure metals and two on an antimony-covered face, it was 0.30 eV off (root mean square), and 0.19 eV too low on average. The difference between two contacts on one crystal was 0.22 eV off, which is worse than the 0.17 eV of predicting none, though the difference between two semiconductors under one metal did beat that. These compounds, the ordered alloys and interface energies are unchecked. So these values are this method's, and aren't known to be a real contact's.", "properties": {}}, "notes": ["every interface is clean and at 0 K; the search lets the outer 3 to 4 Å of each crystal mix, which for a reactive metal can take up most or all of the contact, as that may be only 11 Å thick", "the search is short and can miss the lowest arrangement, and the barriers have no image lowering or band bending", "the k-mesh is shifted to leave out the zone's centre, so states at a band's very edge aren't sampled; a negative barrier means that the Fermi level lies in the band, and its size is rough", "VASP supplied the band edges' small steps from the k-mesh to the true extrema, and the spin–orbit shift"], "caution": "Some of these results are doubtful; see the notes after them.", "electron_barrier_eV": 1.44, "hole_barrier_eV": 0.13, "hse06_band_gap_eV": 1.57, "interface_energy_J_per_m2": 0.09, "interface_energy_with_no_reservoir_J_per_m2": 1.22, "values_are": "means over the cells", "cells_without_a_result": 0, "barrier_standard_error_eV": 0.14, "barrier_standard_error_is": "from the 0.14 eV by which such a contact's cells usually scatter", "chemical_potentials_against_the_elements_eV": {"Al": -0.27, "Sb": -0.27, "Ta": -0.39, "Se": -0.79}, "cells": [{"contact_face": "(001)", "contact_strains_percent": [5.7, -0.3], "area_angstrom2": 108.0, "formula": "Al53Sb49Se36Ta36", "electron_barrier_eV": 1.44, "hole_barrier_eV": 0.13, "interface_energy_J_per_m2": 0.09, "k_mesh": [4, 2, 1], "largest_force_eV_per_angstrom": 0.072, "relaxation_settled": true, "thickest_mixed_layer_angstrom": 1.9, "contact_atoms": 72, "contact_atoms_over_3.6_angstrom_from_the_semiconductors": 54, "structure_from_the_learned_potential": {"lattice_angstrom": [[4.37, 6.18, 0.0], [-13.11, 6.18, 0.0], [6.712, -0.998, 44.252]], "species": ["Se", "Se", "Se", "Se", "Se", "Se", "Se", "Se", "Se", "Se", "Se", "Se", "Se", "Se", "Al", "Al", "Al", "Al", "Al", "Se", "Sb", "Se", "Sb", "Se", "Se", "Sb", "Sb", "Al", "Al", "Sb", "Al", "Al", "Sb", "Al", "Al", "Sb", "Al", "Sb", "Al", "Sb", "Sb", "Al", "Al", "Al", "Al", "Sb", "Sb", "Sb", "Sb", "Al", "Al", "Al", "Al", "Sb", "Sb", "Sb", "Sb", "Al", "Al", "Al", "Al", "Sb", "Sb", "Sb", "Sb", "Al", "Al", "Al", "Al", "Sb", "Sb", "Sb", "Sb", "Al", "Al", "Al", "Al", "Sb", "Sb", "Sb", "Sb", "Al", "Al", "Al", "Al", "Sb", "Sb", "Sb", "Sb", "Sb", "Sb", "Al", "Al", "Sb", "Al", "Sb", "Al", "Al", "Al", "Al", "Sb", "Sb", "Sb", "Sb", "Al", "Sb", "Sb", "Al", "Sb", "Al", "Al", "Sb", "Al", "Sb", "Se", "Se", "Sb", "Se", "Sb", "Al", "Se", "Al", "Se", "Al", "Al", "Se", "Se", "Se", "Se", "Se", "Se", "Se", "Se", "Se", "Se", "Se", "Se", "Se", "Ta", "Ta", "Ta", "Ta", "Ta", "Ta", "Ta", "Ta", "Ta", "Ta", "Ta", "Ta", "Ta", "Ta", "Ta", "Ta", "Ta", "Ta", "Ta", "Ta", "Ta", "Ta", "Ta", "Ta", "Ta", "Ta", "Ta", "Ta", "Ta", "Ta", "Ta", "Ta", "Ta", "Ta", "Ta", "Ta"], "cartesian_positions_angstrom": [[-2.7, 4.474, -17.583], [-6.128, 5.159, -17.564], [-9.044, 9.267, -17.584], [-2.25, 7.893, -17.582], [-5.645, 8.591, -17.562], [-8.548, 12.704, -17.557], [0.68, 3.781, -17.565], [1.181, 7.194, -17.577], [-9.521, 5.831, -17.561], [-4.577, 2.958, -15.004], [-7.713, 10.127, -14.399], [-0.966, 3.558, -14.214], [-8.078, 4.161, -14.068], [2.122, 5.543, -13.879], [-3.028, 3.252, -13.252], [-5.995, 3.411, -13.197], [-5.919, 9.856, -12.956], [-9.39, 10.444, -12.768], [0.638, 4.204, -12.652], [-4.375, 5.101, -12.242], [-9.046, 5.904, -12.205], [-10.874, 8.541, -12.074], [-1.538, 7.476, -11.622], [-6.022, 7.958, -11.606], [-3.201, 1.602, -11.484], [-8.725, 10.898, -10.031], [-0.077, 4.466, -9.968], [-6.558, 9.348, -9.797], [-10.872, 9.338, -9.765], [-8.646, 4.584, -9.69], [-2.127, 9.191, -9.699], [-2.315, 2.998, -9.674], [-4.394, 4.637, -9.629], [-8.714, 12.32, -7.744], [-0.023, 6.056, -7.746], [-10.909, 7.697, -7.651], [-8.696, 6.23, -7.605], [-6.576, 7.804, -7.624], [-4.398, 6.331, -7.57], [-2.21, 1.425, -7.57], [-2.135, 7.681, -7.54], [-6.555, 9.27, -5.463], [-6.555, 3.09, -5.463], [-10.925, 9.27, -5.463], [-2.185, 3.09, -5.463], [-8.74, 4.635, -5.463], [-4.37, 4.635, -5.463], [-8.74, 10.816, -5.463], [0.0, 4.635, -5.463], [-8.74, 6.18, -3.278], [-4.37, 6.18, -3.278], [0.0, 0.0, -3.278], [0.0, 6.18, -3.278], [-6.555, 7.725, -3.278], [-2.185, 7.725, -3.278], [-10.925, 7.725, -3.278], [-2.185, 1.545, -3.278], [-6.555, 9.27, -1.092], [-6.555, 3.09, -1.092], [-10.925, 9.27, -1.092], [-2.185, 3.09, -1.092], [-8.74, 4.635, -1.092], [-4.37, 4.635, -1.092], [-8.74, 10.816, -1.092], [0.0, 4.635, -1.092], [-8.74, 6.18, 1.092], [-4.37, 6.18, 1.092], [0.0, 0.0, 1.092], [0.0, 6.18, 1.092], [-6.555, 7.725, 1.092], [-2.185, 7.725, 1.092], [-10.925, 7.725, 1.092], [-2.185, 1.545, 1.092], [-6.555, 9.27, 3.278], [-6.555, 3.09, 3.278], [2.185, 3.09, 3.278], [-2.185, 3.09, 3.278], [-8.74, 4.635, 3.278], [-4.37, 4.635, 3.278], [-8.74, 10.816, 3.278], [0.0, 4.635, 3.278], [-8.74, 6.18, 5.463], [-4.37, 6.18, 5.463], [0.0, 0.0, 5.463], [0.0, 6.18, 5.463], [-6.555, 7.725, 5.463], [-2.185, 7.725, 5.463], [-10.925, 7.725, 5.463], [-2.185, 1.545, 5.463], [0.036, 4.631, 7.608], [-8.738, 10.771, 7.614], [-2.178, 3.134, 7.637], [-10.915, 9.235, 7.648], [-4.37, 4.668, 7.667], [-2.206, 9.292, 7.665], [-8.787, 4.624, 7.682], [-6.569, 9.205, 7.692], [-0.059, 6.375, 9.615], [-0.039, 0.056, 9.697], [-4.267, 6.298, 9.816], [-10.924, 7.654, 9.82], [-2.166, 1.609, 9.841], [-6.612, 7.605, 9.87], [-2.163, 7.927, 9.928], [-8.757, 6.007, 9.999], [-8.764, 10.599, 11.647], [-0.056, 4.945, 11.794], [1.966, 3.229, 11.807], [-4.324, 4.655, 11.938], [-2.075, 3.275, 11.961], [-6.583, 9.096, 12.087], [-8.709, 4.316, 12.144], [-1.951, 9.128, 12.633], [-0.836, 6.888, 13.833], [-11.068, 8.186, 13.882], [3.975, 5.643, 13.912], [-7.213, 7.614, 14.304], [-2.076, 2.727, 14.314], [-3.264, 5.437, 14.492], [-4.152, 10.176, 14.818], [-6.23, 3.63, 15.078], [-10.272, 10.058, 15.192], [-4.839, 7.861, 15.238], [0.098, 2.54, 15.382], [-7.526, 11.468, 15.835], [-9.623, 5.507, 16.256], [-8.288, 9.2, 16.286], [0.943, 4.507, 16.384], [-0.098, 0.731, 16.938], [-11.053, 8.284, 19.612], [-8.152, 4.153, 19.617], [-4.269, 6.9, 19.628], [-7.664, 7.582, 19.623], [-4.756, 3.467, 19.631], [-1.363, 2.794, 19.633], [-7.177, 11.014, 19.626], [-0.87, 6.217, 19.642], [2.519, 5.523, 19.645], [-2.331, 8.276, 20.81], [-2.81, 4.833, 20.815], [1.081, 7.58, 20.813], [-5.727, 8.964, 20.805], [-6.214, 5.525, 20.808], [-9.122, 9.645, 20.81], [-9.612, 6.219, 20.803], [0.596, 4.138, 20.813], [0.112, 0.718, 20.801], [-8.153, 4.154, 22.391], [-4.268, 6.896, 22.395], [-4.752, 3.461, 22.395], [-7.184, 11.028, 22.397], [-7.667, 7.587, 22.391], [2.534, 5.526, 22.404], [-11.068, 8.271, 22.389], [-0.867, 6.206, 22.401], [-1.351, 2.771, 22.399], [-2.327, 8.271, 23.901], [-2.814, 4.834, 23.914], [1.074, 7.583, 23.913], [-5.725, 8.963, 23.906], [-6.213, 5.527, 23.912], [-9.125, 9.646, 23.906], [-9.61, 6.221, 23.905], [0.589, 4.143, 23.915], [0.107, 0.722, 23.91], [-8.151, 4.154, 25.496], [-4.275, 6.904, 25.493], [-4.762, 3.474, 25.496], [-7.169, 11.025, 25.495], [-7.663, 7.59, 25.497], [2.526, 5.52, 25.494], [-11.06, 8.279, 25.502], [-0.874, 6.213, 25.496], [-1.357, 2.784, 25.501]]}, "structure_relaxed_in_r2scan": {"lattice_angstrom": [[4.37, 6.18, 0.0], [-13.11, 6.18, 0.0], [6.717, -0.989, 44.202]], "species": ["Se", "Se", "Se", "Se", "Se", "Se", "Se", "Se", "Se", "Se", "Se", "Se", "Se", "Se", "Al", "Al", "Al", "Al", "Al", "Se", "Sb", "Se", "Sb", "Se", "Se", "Sb", "Sb", "Al", "Al", "Sb", "Al", "Al", "Sb", "Al", "Al", "Sb", "Al", "Sb", "Al", "Sb", "Sb", "Al", "Al", "Al", "Al", "Sb", "Sb", "Sb", "Sb", "Al", "Al", "Al", "Al", "Sb", "Sb", "Sb", "Sb", "Al", "Al", "Al", "Al", "Sb", "Sb", "Sb", "Sb", "Al", "Al", "Al", "Al", "Sb", "Sb", "Sb", "Sb", "Al", "Al", "Al", "Al", "Sb", "Sb", "Sb", "Sb", "Al", "Al", "Al", "Al", "Sb", "Sb", "Sb", "Sb", "Sb", "Sb", "Al", "Al", "Sb", "Al", "Sb", "Al", "Al", "Al", "Al", "Sb", "Sb", "Sb", "Sb", "Al", "Sb", "Sb", "Al", "Sb", "Al", "Al", "Sb", "Al", "Sb", "Se", "Se", "Sb", "Se", "Sb", "Al", "Se", "Al", "Se", "Al", "Al", "Se", "Se", "Se", "Se", "Se", "Se", "Se", "Se", "Se", "Se", "Se", "Se", "Se", "Ta", "Ta", "Ta", "Ta", "Ta", "Ta", "Ta", "Ta", "Ta", "Ta", "Ta", "Ta", "Ta", "Ta", "Ta", "Ta", "Ta", "Ta", "Ta", "Ta", "Ta", "Ta", "Ta", "Ta", "Ta", "Ta", "Ta", "Ta", "Ta", "Ta", "Ta", "Ta", "Ta", "Ta", "Ta", "Ta"], "cartesian_positions_angstrom": [[-2.697, 4.467, -17.535], [-6.133, 5.159, -17.509], [-9.05, 9.254, -17.528], [-2.264, 7.883, -17.536], [-5.652, 8.587, -17.506], [-8.552, 12.686, -17.508], [0.68, 3.759, -17.523], [1.179, 7.174, -17.532], [-9.526, 5.83, -17.505], [-4.586, 2.896, -15.02], [-7.708, 10.024, -14.394], [-0.995, 3.656, -14.226], [-8.093, 4.193, -14.104], [2.15, 5.56, -13.887], [-3.044, 3.252, -13.258], [-6.008, 3.436, -13.222], [-5.912, 9.859, -12.933], [-9.383, 10.428, -12.778], [0.64, 4.231, -12.669], [-4.382, 5.097, -12.244], [-9.031, 5.91, -12.197], [-10.899, 8.537, -12.106], [-1.55, 7.49, -11.648], [-5.946, 7.961, -11.581], [-3.188, 1.586, -11.496], [-8.719, 10.866, -10.036], [-0.06, 4.457, -9.972], [-6.528, 9.332, -9.774], [-10.867, 9.294, -9.775], [-8.658, 4.597, -9.682], [-2.147, 9.187, -9.701], [-2.315, 2.998, -9.697], [-4.402, 4.623, -9.631], [-8.716, 12.316, -7.742], [-0.021, 6.061, -7.749], [-10.912, 7.691, -7.648], [-8.697, 6.228, -7.594], [-6.579, 7.794, -7.609], [-4.393, 6.335, -7.569], [-2.207, 1.434, -7.581], [-2.133, 7.686, -7.539], [-6.555, 9.27, -5.463], [-6.555, 3.09, -5.463], [-10.925, 9.27, -5.463], [-2.185, 3.09, -5.463], [-8.74, 4.635, -5.463], [-4.37, 4.635, -5.463], [-8.74, 10.816, -5.463], [0.0, 4.635, -5.463], [-8.74, 6.18, -3.278], [-4.37, 6.18, -3.278], [0.0, 0.0, -3.278], [0.0, 6.18, -3.278], [-6.555, 7.725, -3.278], [-2.185, 7.725, -3.278], [-10.925, 7.725, -3.278], [-2.185, 1.545, -3.278], [-6.555, 9.27, -1.092], [-6.555, 3.09, -1.092], [-10.925, 9.27, -1.092], [-2.185, 3.09, -1.092], [-8.74, 4.635, -1.092], [-4.37, 4.635, -1.092], [-8.74, 10.816, -1.092], [0.0, 4.635, -1.092], [-8.74, 6.18, 1.092], [-4.37, 6.18, 1.092], [0.0, 0.0, 1.092], [0.0, 6.18, 1.092], [-6.555, 7.725, 1.092], [-2.185, 7.725, 1.092], [-10.925, 7.725, 1.092], [-2.185, 1.545, 1.092], [-6.555, 9.27, 3.278], [-6.555, 3.09, 3.278], [2.185, 3.09, 3.278], [-2.185, 3.09, 3.278], [-8.74, 4.635, 3.278], [-4.37, 4.635, 3.278], [-8.74, 10.816, 3.278], [0.0, 4.635, 3.278], [-8.74, 6.18, 5.463], [-4.37, 6.18, 5.463], [0.0, 0.0, 5.463], [0.0, 6.18, 5.463], [-6.555, 7.725, 5.463], [-2.185, 7.725, 5.463], [-10.925, 7.725, 5.463], [-2.185, 1.545, 5.463], [0.026, 4.632, 7.606], [-8.736, 10.77, 7.61], [-2.179, 3.125, 7.64], [-10.921, 9.24, 7.644], [-4.367, 4.666, 7.666], [-2.197, 9.286, 7.672], [-8.774, 4.627, 7.684], [-6.559, 9.211, 7.689], [-0.06, 6.348, 9.626], [-0.044, 0.046, 9.697], [-4.269, 6.282, 9.822], [-10.931, 7.65, 9.808], [-2.179, 1.597, 9.838], [-6.598, 7.61, 9.862], [-2.164, 7.914, 9.939], [-8.753, 6.022, 9.987], [-8.756, 10.574, 11.635], [-0.054, 4.917, 11.811], [1.971, 3.213, 11.804], [-4.332, 4.665, 11.968], [-2.09, 3.256, 11.955], [-6.56, 9.104, 12.08], [-8.7, 4.348, 12.153], [-1.952, 9.12, 12.654], [-0.841, 6.868, 13.819], [-11.077, 8.188, 13.886], [3.954, 5.643, 13.891], [-7.216, 7.623, 14.316], [-2.11, 2.778, 14.346], [-3.256, 5.442, 14.523], [-4.149, 10.221, 14.829], [-6.233, 3.631, 15.099], [-10.289, 10.067, 15.2], [-4.85, 7.911, 15.257], [0.083, 2.535, 15.375], [-7.536, 11.471, 15.799], [-9.645, 5.534, 16.267], [-8.299, 9.208, 16.291], [0.933, 4.474, 16.433], [-0.103, 0.722, 16.939], [-11.037, 8.269, 19.59], [-8.15, 4.149, 19.585], [-4.264, 6.899, 19.597], [-7.653, 7.571, 19.591], [-4.751, 3.467, 19.604], [-1.356, 2.788, 19.613], [-7.164, 10.996, 19.59], [-0.864, 6.216, 19.612], [2.53, 5.508, 19.624], [-2.327, 8.278, 20.793], [-2.805, 4.834, 20.802], [1.088, 7.578, 20.803], [-5.723, 8.96, 20.783], [-6.211, 5.524, 20.786], [-9.109, 9.636, 20.79], [-9.607, 6.208, 20.772], [0.605, 4.135, 20.797], [0.122, 0.712, 20.76], [-8.146, 4.147, 22.385], [-4.262, 6.892, 22.392], [-4.745, 3.46, 22.396], [-7.177, 11.024, 22.385], [-7.662, 7.579, 22.385], [2.541, 5.526, 22.4], [-11.063, 8.268, 22.386], [-0.862, 6.208, 22.4], [-1.343, 2.773, 22.401], [-2.321, 8.268, 23.887], [-2.809, 4.836, 23.901], [1.079, 7.585, 23.9], [-5.719, 8.957, 23.885], [-6.208, 5.522, 23.893], [-9.121, 9.641, 23.886], [-9.606, 6.216, 23.884], [0.595, 4.143, 23.901], [0.116, 0.721, 23.891], [-8.144, 4.145, 25.493], [-4.272, 6.895, 25.494], [-4.758, 3.468, 25.511], [-7.162, 11.016, 25.481], [-7.66, 7.583, 25.492], [2.527, 5.521, 25.488], [-11.054, 8.274, 25.533], [-0.868, 6.214, 25.5], [-1.353, 2.789, 25.508]]}}], "notes_on_the_results": {"notes": ["in its cell the two crystals have mixed, so the interface isn't abrupt: the barrier there is that of the mixed layer found, and not of the contact's own crystal and face, and the interface energy includes the heat of that reaction, as far as this thin cell and short search let it go", "the search could add or remove atoms at the chemical potentials given, as if from a reservoir, and the interface energy includes what that gained; had the two crystals been their only source, with pure elements left over, the same cells would give 1.22 J/m², or less if those elements reacted in turn"]}, "run_times": ["structure search with the learned potential PET-MAD, 2 runs (174 to 198 atoms): 963 to 1,299 s each on 16 vCPUs (AMD EPYC, Intel Xeon).", "r²SCAN relaxation in our DFT code (174 atoms): 174 s on 60 vCPUs (AMD EPYC).", "r²SCAN single point in our DFT code (174 atoms): 282 s on 60 vCPUs (AMD EPYC)."]}